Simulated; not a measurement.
{"formula": "Ba2CoIrGa6", "space_group": "R-3m", "property": "Mössbauer parameters", "of": {"nucleus": "193Ir"}, "method": {"name": "r²SCAN", "program": "dft", "known_error": "These runs use's own PAW data, which differ from the ground state's."}, "notes": ["Spin–orbit coupling is left out, which can move the gradients at and beside Ir. In our tests it moved some heavy elements' by next to nothing, and Bi's in Bi₂Se₃ by over half.", "The remaining notes are on the crystal's structure and ground state.", "r²SCAN puts the magnetic metals Cr, Fe and Co too low in energy beside many of their compounds, so one that has been made can seem unstable, most of all where that element is among its competing phases."], "structure": {"cell": {"a": 6.627, "c": 16.863}, "sites": [["Ba", "6c", 0, 0, 0.2782], ["Co", "3a", 0, 0, 0], ["Ir", "3b", 0, 0, 0.5], ["Ga", "18h", 0.1418, 0.8582, 0.1002]], "relaxed_in": "r²SCAN", "starting_structure": "a calculated one from the Alexandria database"}, "values": {"sites": {"Ir": {"isomer_shift_mm_per_s": 0.07, "quadrupole_splitting_mm_per_s": -0.44, "Vzz_1e21_V_per_m2": -2.84, "asymmetry": 0, "Vzz_axis": "along c"}}}, "ground_state": {"method": "r²SCAN", "program": "dft", "energy_above_hull_meV_per_atom": 25, "magnetic_order": "none"}, "notes_on_the_results": {"notes": ["The parameters are for atoms at rest. Velocities are for the γ ray of 73 keV. The splitting has the sign of eQVzz, for the ground level's tabulated quadrupole moment Q of +751 mb (Stone, IAEA, INDC(NDS)-0833, 2021).", "By Löwdin's projections in the DFT code, Ir's d orbitals hold 8.07 electrons, and dxy + dx²−y² − (dxz + dyz)/2 − dz² is −0.07, with z along the axis of Vzz. These counts move charge from anions to cations, so they compare only between sites with like neighbours, and to about 0.03 electron. A positive imbalance makes Vzz more positive, but uneven p orbitals, which aren't counted, often outweigh it.", "The isomer shift is against Ir metal, from the density at the nucleus by a straight line that is fitted to the measured shifts of 7 sites. So few sites make the known error itself unsure, and five of them are complex ions, which we calculated in salts of our own choice."]}, "run_times": {"this_property": ["r²SCAN single point with electric field gradients (10 atoms, 2,000 k-points): 2.4 min on 4 vCPUs (Intel Xeon).", "r²SCAN single point with electric field gradients on a coarser k-mesh as a check (10 atoms, 1,024 k-points): 22 s on 4 vCPUs (Intel Xeon).", "r²SCAN single point (10 atoms, 432 k-points): 26 s on 4 vCPUs (AMD EPYC).", "Together these used 13 vCPU-minutes."]}}